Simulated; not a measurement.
{"formula": "CaMgCo2F8", "space_group": "Cmmm", "property": "effective masses", "method": {"name": "r²SCAN+U without spin–orbit coupling or phonons, as the bare bands' conductivity masses, averaged over each edge's carriers at 300 K", "program": "The DFT code and BoltzTraP2 26.3.1"}, "notes": ["A carrier's mass is the harmonic mean over directions.", "The distance to the next band is the least at one k-point, among the states within 0.1 eV of the edge.", "The masses are averaged over magnetic domains.", "The moments are held in their order, which a real crystal may have lost at 300 K. Another order, even of nearly the same energy, can halve or double a heavy mass.", "Values are capped at 50 mₑ. A heavier mass is only rough, and the interpolation's noise can make it far too light.", "These masses can depend strongly on the U, and with the same U two codes differed by a quarter in one of our tests. Real carriers in such a crystal may hop as small polarons, which are left out.", "The remaining notes are on the crystal's structure and ground state.", "In our tests on five chlorides and bromides, the gap in r²SCAN with a U was up to 1.5 eV too narrow. We have tested no fluoride, whose gap may be several eV too narrow.", "r²SCAN+U can choose the wrong magnetic order, or give one to a crystal that really has none."], "caution": "Some of these results are doubtful; see the notes after them.", "structure": {"cell": {"a": 6.7, "b": 6.831, "c": 6.514}, "sites": [["Ca", "2a", 0, 0, 0], ["Mg", "2d", 0, 0, 0.5], ["Co", "4l", 0, 0.5, 0.2604], ["F", "4i", 0, 0.3216, 0], ["F", "4j", 0, 0.2992, 0.5], ["F", "8o", 0.2, 0, 0.2747]], "relaxed_in": "r²SCAN+U (U = 2.3 eV on Co)", "starting_structure": "a calculated one from the Alexandria database"}, "values": {"electron_mass_mₑ": "over 50", "electron_masses_by_direction_mₑ": {"along a": "over 50", "along b": "over 50", "along c": "over 50"}, "electron_density_of_states_mass_mₑ": 32, "effective_density_of_conduction_states_at_300_K_per_cm3": 4.5e+21, "distance_to_the_next_conduction_band_of_its_spin_eV": 0.08, "hole_mass_mₑ": "over 50", "hole_masses_by_direction_mₑ": {"along a": "over 50", "along b": "over 50", "along c": "over 50"}, "hole_density_of_states_mass_mₑ": 23, "effective_density_of_valence_states_at_300_K_per_cm3": 2.8e+21, "distance_to_the_next_valence_band_of_its_spin_eV": 0.0}, "ground_state": {"method": "r²SCAN+U", "program": "dft", "energy_above_hull_meV_per_atom": 39, "magnetic_order": "antiferromagnetic"}, "notes_on_the_results": {"notes": ["Electrons: 350 mₑ along a, 370 along b and 1800 along c, with a harmonic mean of 490. Their density-of-states mass, with all bands and valleys, is 31.9 mₑ. At the edge's own wavevector, the next band of its spin lies 0.12 eV higher. Among the states within 0.1 eV of the edge, that vertical distance falls to about 0.08 eV.", "Holes: 69 mₑ along a, 85 along b and 99 along c, with a harmonic mean of 83. Their density-of-states mass, with all bands and valleys, is 23.1 mₑ. At the edge's own wavevector, the next band of its spin lies 0.05 eV lower. Among the states within 0.1 eV of the edge, that vertical distance falls to zero.", "HSE06 puts a band edge in another valley, so the masses may differ from these.", "The magnetic cell is twice as large as the crystal's primitive cell. That folds the bands, so the next band can be the same one, brought from another wavevector."], "on_the_method": {"known_error": "We have no test on magnets or on bands as narrow as its electrons' and holes', whose masses depend strongly on the functional and the U, and whose real carriers often hop as small polarons."}}, "run_times": {"this_property": ["r²SCAN+U single point with band energies, 4 runs (24 atoms, 128 k-points, spin-polarised): from 27 s (bands at 40 k-points) to 65 s (bands at 320 k-points) on 16 vCPUs (AMD EPYC), summing to 3.0 min.", "BoltzTraP2, band interpolation and Boltzmann transport (24 atoms, 12 bands, 63 irreducible k-points): 6 s on 4 vCPUs (AMD EPYC).", "Together these used 49 vCPU-minutes."]}}